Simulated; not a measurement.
{"formula": "BaLaAlO4", "space_group": "P2_12_12_1", "property": "large polarons", "method": {"name": "r²SCAN, by Fröhlich's model and Feynman's solution of it, from the band masses, the Born charges and the vibrations at Γ", "program": "dft", "known_error": "In our tests on six simple semiconductors and halides, the electrons' coupling lay within 20% of the value that follows from measurements in five (listed by Devreese, arXiv:cond-mat/0004497) and was half of it in CuCl (whose measured phonon we took from memory), and holes, edges of d or f bands and compounds of Pb, Bi or Po weren't tested."}, "notes": ["Masses are in electron masses, at the polar phonons' energy from each band edge, and α is the Fröhlich coupling. The model leaves out short-range forces, which can trap a carrier whatever its α.", "Here k is in the reciprocal vectors of the cell that is given.", "The remaining notes are on the crystal's structure and ground state.", "The gap in r²SCAN is typically 20 to 30% too narrow, by our tests."], "values": {"electron_frohlich_coupling": 5.93, "electron_polaron_binding_meV": null, "electron_polaron_mass_m_e": null, "hole_frohlich_coupling": null, "hole_polaron_binding_meV": null, "hole_polaron_mass_m_e": null, "mean_longitudinal_polar_phonon_meV": 54}, "structure": {"cell": {"a": 5.831, "b": 7.279, "c": 9.86}, "sites": [["Ba", "4a", 0.0126, 0.0859, 0.419], ["La", "4a", 0.0157, 0.2472, 0.8028], ["Al", "4a", 0.0174, 0.5271, 0.4161], ["O", "4a", 0.0053, 0.4154, 0.5753], ["O", "4a", 0.1177, 0.7496, 0.4492], ["O", "4a", 0.2414, 0.4359, 0.3159], ["O", "4a", 0.2409, 0.9874, 0.1726]], "relaxed_in": "r²SCAN", "starting_structure": "a calculated one from the Materials Project"}, "ground_state": {"method": "r²SCAN", "program": "dft", "energy_above_hull_meV_per_atom": 0, "magnetic_order": "none"}, "notes_on_the_results": {"notes": ["ε∞ is 3.84 and ε₀ is 19.5, and 1/ε∞ − 1/ε₀, as a mean over directions, is 0.209. The longitudinal polar modes that screen most lie between 39 and 100 meV.", "Electrons, at Γ: the conductivity mass is 2.8, and α uses ⟨√m⟩² = 3.0. Summed over the polar modes, α is 5.93, and with a mean phonon of 54 meV the length √(ħ/2mω) is 4.8 Å. The polaron is bound by 359 meV, and its mass is 20. The polaron's binding and mass count as no value, since so strongly coupled a carrier may well trap itself and hop, which a large polaron's model doesn't describe.", "Holes, at a point near k = (0.27, 0, 0.33): by our interpolation, one of their bands is flat, or curves the other way, in some direction, so no mass is given, and the model isn't applied.", "Each band within 0.12 eV of an edge is calculated out to 0.4 Å⁻¹ from it, and interpolated smoothly between the calculated directions. The conductivity mass is from the carriers' mean squared speed in those bands, by Boltzmann's weights. Their kT is set to two fifths of the phonons' energy, so that a parabolic band's current would be carried at that energy.", "For the coupling and the range of masses, a band is taken as a parabola in each direction, which understates α and the polaron's mass where it flattens further out. Where it doesn't reach the phonons' energy, the parabola is fitted where it comes nearest to that, and is rough. In the coupling, a split-off band counts by its Boltzmann factor at 300 K, or is left out if it's over 0.04 eV away and flat in some direction. A polaron's mass is the conductivity mass times the factor that Feynman's whole solution gives for the ellipsoid that best fits its band."]}, "run_times": {"this_property": ["r²SCAN DFPT Γ-point phonons, permittivity and Born charges with their ground state (28 atoms, 24 k-points, further k-points of its own for the field's response): 97 s on 16 vCPUs (AMD EPYC).", "r²SCAN single point with band energies, 2 runs (28 atoms, 24 k-points): 29 s (bands at 56 k-points) and 60 s (bands at 197 k-points) on 16 vCPUs (AMD EPYC).", "r²SCAN single point with band energies, 2 runs (28 atoms, 24 k-points): 36 s (bands at 1 k-point) and 4.0 min (bands at 197 k-points) on 4 vCPUs.", "Together these used 68 vCPU-minutes."]}}